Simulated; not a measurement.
{"formula": "Na2Gd2Ti3O10", "space_group": "I4/mmm", "property": "relaxed structure and formation energy", "method": {"name": "r²SCAN", "program": "dft", "known_error": "On oxides and halides in our tests, it missed measured formation enthalpies by 0.07 eV per atom and volumes by 1% on average. Its competing phases and elements may have used one too. Put on one zero, their energies agreed within 0.13 meV per atom in nine of ten, but about one magnetic run in fifty ended in another state."}, "notes": ["A learned potential took the relaxation's first steps, and DFT finished it. No distortion of lower symmetry was looked for, except any that an order of spins or orbitals brings, so the crystal may be unstable against one.", "The hull is built from a list of measured and predicted phases of these elements, in the same method. Most of those were relaxed by a learned potential and then loosely by DFT, which in a few left the potential's cell as it was.", "In our tests the cohesive energies of 22 transition metals missed by 0.4 eV per atom on average, and a compound carries its elements' errors in proportion.", "A label such as Ti1 counts that element's sites, in the structure's order.", "Our list of phases has no other structure of this formula, so none was compared.", "Its gap is called direct or indirect in the zone of the magnetic cell, which is twice as large as the crystal's primitive cell and folds its bands.", "The gap in r²SCAN is typically 20 to 30% too narrow, by our tests.", "r²SCAN can choose the wrong magnetic order, or give one to a crystal that really has none."], "structure": {"cell": {"a": 3.796, "c": 28.355}, "sites": [["Na", "4e", 0, 0, 0.2878], ["Gd", "4e", 0, 0, 0.4245], ["Ti", "2a", 0, 0, 0], ["Ti", "4e", 0, 0, 0.146], ["O", "4c", 0, 0.5, 0], ["O", "4e", 0, 0, 0.0675], ["O", "4e", 0, 0, 0.2077], ["O", "8g", 0, 0.5, 0.1306]], "relaxed_in": "r²SCAN", "before_relaxation": {"source": "a calculated one from the Materials Project", "space_group": "I4/mmm", "cell": {"a": 3.832, "c": 28.615}, "sites": [["Na", "4e", 0, 0, 0.2879], ["Gd", "4e", 0, 0, 0.4242], ["Ti", "2a", 0, 0, 0], ["Ti", "4e", 0, 0, 0.146], ["O", "4c", 0, 0.5, 0], ["O", "4e", 0, 0, 0.0676], ["O", "4e", 0, 0, 0.2077], ["O", "8g", 0, 0.5, 0.1307]]}}, "values": {"formation_energy_eV_per_atom": -3.208, "energy_above_hull_meV_per_atom": 77, "cohesive_energy_eV_per_atom": 6.31, "band_gap_eV": 2.57, "gap_is_direct": true, "least_direct_gap_eV": 2.57, "density_g_per_cm3": 5.4, "volume_Å3_per_atom": 12.02, "magnetic_order": "antiferromagnetic", "kind_of_order_is_decided_in_this_method": true, "net_moment_μB_per_formula_unit": 0.0, "dimensions_of_bonding": 3, "is_polar": false, "nearest_neighbours_Å": {"Ti–O": 1.75, "Na–O": 2.27, "Gd–O": 2.46}, "neighbours": {"Na": "9 O (1 at 2.27, 4 at 2.69 and 4 at 2.99 Å)", "Gd": "12 O (4 at 2.46, 4 at 2.69 and 4 at 2.86 Å) [GdO₁₂ cuboctahedron]", "Ti1": "6 O (4 at 1.90 and 2 at 1.91 Å) [TiO₆ octahedron]", "Ti2": "6 O (1 at 1.75, 4 at 1.95 and 1 at 2.23 Å) [TiO₆ octahedron, uneven bonds, angles 77 to 103°]", "O1": "2 Ti at 1.90 Å (180° apart) and 4 Gd at 2.86 Å", "O2": "2 Ti at 1.91 and 2.23 Å (180° apart) and 4 Gd at 2.69 Å", "O3": "1 Ti at 1.75 Å and 5 Na (1 at 2.27 and 4 at 2.69 Å)", "O4": "2 Ti at 1.95 Å (154° apart), 2 Gd at 2.46 Å and 2 Na at 2.99 Å"}, "shortest_distances_of_other_pairs_Å": {"Na–Ti": 3.27, "Gd–Ti": 3.35, "Na–Na": 3.44, "Gd–Gd": 3.8, "Ti–Ti": 3.8, "Na–Gd": 3.88}, "lowest_mixture_of_other_formulas": [{"formula": "NaGdTi2O6", "space_group": "Pmc2_1", "share_of_atoms": 0.588, "formation_energy_eV_per_atom": -3.32, "structure_is_from": "our own calculations"}, {"formula": "Gd2TiO5", "space_group": "Pnma", "share_of_atoms": 0.235, "formation_energy_eV_per_atom": -3.664, "structure_is_from": "the Materials Project"}, {"formula": "Na2TiO3", "space_group": "C2/c", "share_of_atoms": 0.176, "formation_energy_eV_per_atom": -2.663, "structure_is_from": "Alexandria"}], "energy_above_that_mixture_meV_per_atom": 77}, "notes_on_the_results": {"notes": ["Through its 9 O, Na shares faces with 4 Na, 1 Gd and 4 Ti, edges with 4 Na, and corners with 4 Na, 4 Gd and 1 Ti. Through its 12 O, Gd shares faces with 1 Na, 5 Gd and 8 Ti, and corners with 4 Na and 8 Gd. Through its 6 O, Ti1 shares faces with 8 Gd, and corners with 6 Ti (Ti–O–Ti 180°). Through its 6 O, Ti2 shares faces with 4 Na and 4 Gd, and corners with 1 Na and 5 Ti (Ti–O–Ti 154 to 180°).", "The formation energy is relative to bcc Na, ferromagnetic hcp Gd, ω-Ti (lower in r²SCAN than its usual form) and O₂ molecules.", "The relaxed crystal is itself among the listed phases, one from the Materials Project, and the Materials Project or the COD lists a sample in its space group."]}, "run_times": {"relaxation_and_ground_state": ["r²SCAN single point, 7 runs (spin-polarised): from 12 s (17 atoms, 49 k-points, light settings) to 48 s (34 atoms, 36 k-points, light settings) on 4 vCPUs (AMD EPYC), summing to 2.8 min.", "r²SCAN single point, 5 runs (34 atoms, spin-polarised): from 12 s (36 k-points, light settings) to 39 s (100 k-points) on 16 vCPUs (AMD EPYC), summing to 87 s.", "r²SCAN relaxation (17 atoms, 49 k-points, spin-polarised, 7 steps): 13 s on 16 vCPUs (AMD EPYC).", "r²SCAN single point with band energies, 2 runs (34 atoms, 100 k-points, spin-polarised): 30 s (bands at 8 k-points) and 45 s (bands at 45 k-points) on 16 vCPUs (AMD EPYC).", "Together these used 58 vCPU-minutes."]}}